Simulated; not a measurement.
{"formula": "CdSe2", "space_group": "Pa-3", "property": "infrared spectrum", "method": {"name": "r²SCAN+rVV10, from the harmonic vibrations at Γ and the Born charges, with the response to a field in r²SCAN", "program": "dft", "known_error": "In our tests of r²SCAN on 200 measured infrared and Raman lines of 41 crystals, half of the frequencies were within 1.6% and nine in ten within 7%, soft ones worst, but no intensity was compared with a measurement."}, "notes": ["By symmetry, the optical modes are Ag + Eg + 3Tg, seen in Raman spectra alone; 5Tu, seen in infrared spectra alone; and 2Au + 2Eu, seen in neither.", "Only a few kinds of bond are examined in naming a mode's motion, so it may also stretch others.", "The lines are at their harmonic, transverse frequencies. Stability away from Γ wasn't calculated. Intensities are areas, averaged over directions and for a mole of the formula as it's written. A relative one has the largest as 100, and is null where symmetry forbids the line. Only the main shares of the kinetic energy are given."], "caution": "The crystal's structure or ground state is in some doubt; see the notes after the results.", "structure": {"cell": {"a": 6.639}, "sites": [["Cd", "4a", 0, 0, 0], ["Se", "8c", 0.397, 0.397, 0.397]], "relaxed_in": "r²SCAN+rVV10", "starting_structure": "a calculated one from the Materials Project"}, "values": {"infrared_active_lines": 5, "strongest_line_cm-1": 117, "its_intensity_km_per_mol": 199, "total_intensity_km_per_mol": 396, "highest_polar_longitudinal_frequency_cm-1": 169, "lines": [{"frequency_cm-1": 41, "symmetry": "Tu", "relative_intensity": 0, "raman_active": false, "kinetic_energy": "Cd 76%, Se 24%"}, {"frequency_cm-1": 44, "symmetry": "Eu", "relative_intensity": null, "raman_active": false, "kinetic_energy": "Cd 69%, Se 31%"}, {"frequency_cm-1": 64, "symmetry": "Au", "relative_intensity": null, "raman_active": false, "kinetic_energy": "Se 58%, Cd 42%", "motion": "shifts Se₂ groups"}, {"frequency_cm-1": 69, "symmetry": "Tu", "relative_intensity": 12, "raman_active": false, "kinetic_energy": "Cd 50%, Se 50%"}, {"frequency_cm-1": 112, "symmetry": "Au", "relative_intensity": null, "raman_active": false, "kinetic_energy": "Cd 58%, Se 42%"}, {"frequency_cm-1": 117, "symmetry": "Tu", "relative_intensity": 100, "raman_active": false, "kinetic_energy": "Cd 73%, Se 27%", "motion": "stretches Cd–Se"}, {"frequency_cm-1": 128, "symmetry": "Tg", "relative_intensity": null, "raman_active": true, "kinetic_energy": "Se 100%", "motion": "turns Se₂ groups"}, {"frequency_cm-1": 134, "symmetry": "Tu", "relative_intensity": 59, "raman_active": false, "kinetic_energy": "Se 63%, Cd 37%", "motion": "shifts Se₂ groups"}, {"frequency_cm-1": 145, "symmetry": "Eg", "relative_intensity": null, "raman_active": true, "kinetic_energy": "Se 100%", "motion": "turns Se₂ groups"}, {"frequency_cm-1": 146, "symmetry": "Eu", "relative_intensity": null, "raman_active": false, "kinetic_energy": "Se 69%, Cd 31%", "motion": "shifts Se₂ groups"}, {"frequency_cm-1": 147, "symmetry": "Tg", "relative_intensity": null, "raman_active": true, "kinetic_energy": "Se 100%", "motion": "turns Se₂ groups"}, {"frequency_cm-1": 156, "symmetry": "Tu", "relative_intensity": 28, "raman_active": false, "kinetic_energy": "Se 78%, Cd 22%", "motion": "shifts Se₂ groups"}, {"frequency_cm-1": 272, "symmetry": "Tg", "relative_intensity": null, "raman_active": true, "kinetic_energy": "Se 100%", "motion": "stretches Se–Se"}, {"frequency_cm-1": 272, "symmetry": "Ag", "relative_intensity": null, "raman_active": true, "kinetic_energy": "Se 100%", "motion": "stretches Se–Se"}]}, "ground_state": {"method": "r²SCAN+rVV10", "program": "dft", "energy_above_hull_meV_per_atom": 18, "magnetic_order": "none"}, "notes_on_the_results": {"notes": ["The Born charges, as means over directions and each element's atoms, are 2.92 for Cd and −1.46 for Se. A line's dipole needn't follow from the mean Born charges, since their principal values run from −1.77 to −0.85 for Se. A flat surface's strongest phonon polariton, at which the permittivity is −1, lies at 167 cm⁻¹, and most of its motion is that of lines of higher frequency than the one at 117 cm⁻¹.", "The remaining notes are on the crystal's structure and ground state.", "At its size, the gap in r²SCAN+rVV10 is typically 20 to 40% too narrow, by our tests, and can be under half the real one."]}, "run_times": {"this_property": ["r²SCAN+rVV10 finite-difference Γ-point phonons with their ground state (12 atoms, 5×5×5 k-mesh): 3.4 min on 4 vCPUs (Intel Xeon 6975P-C).", "r²SCAN DFPT permittivity and Born charges with their ground state (12 atoms, 5×5×5 k-mesh, further k-points of its own for the field's response): 85 s on 4 vCPUs (Intel Xeon 6975P-C).", "Together these used 19 vCPU-minutes."]}}